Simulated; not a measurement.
{"formula": "NaSr2BiS4", "space_group": "Imma", "property": "Bader charges", "method": {"name": "r²SCAN+rVV10, with Bader's analysis of the density", "program": "our DFT code", "known_error": "In our tests on over 100 crystals, our DFT code's and VASP's mean charges of an element differed by 0.01 e in the median, and by about 0.3 e at most, in perchlorates, where our DFT code's match a calculation with all the electrons."}, "notes": ["Sites are numbered by element in the order of the structure's list, and are given only where an element's atoms differ by 0.05 e or more.", "A Bader charge is not an oxidation state: in a salt it's usually smaller, and in an alloy it also counts how the atoms share the space.", "Our own script averages the atoms' charges, and gives any maximum of the density on a bond between two like atoms of a non-metal or metalloid to those atoms.", "The values leave out spin–orbit coupling.", "The remaining notes are on the crystal's structure and ground state.", "Without spin–orbit coupling, the gap in r²SCAN+rVV10 of a compound of Pb, Bi or Po can be far wider than the real one, as it is in PbTe and Bi₂Te₃.", "With spin–orbit coupling a gap in r²SCAN+rVV10 is usually too narrow, so it needn't be nearer the real one than the gap without."], "values": {"mean_charges_e": {"Na": 0.86, "Sr": 1.51, "Bi": 1.39, "S": -1.32}, "charges_of_unlike_sites_e": {"S1": -1.27, "S2": -1.37}, "mean_basin_volumes_Å3": {"Na": 9.2, "Sr": 18.5, "Bi": 22.3, "S": 33.1}}, "structure": {"cell": {"a": 8.257, "b": 8.379, "c": 11.624}, "sites": [["Na", "4a", 0, 0, 0], ["Sr", "4b", 0, 0, 0.5], ["Sr", "4c", 0.25, 0.25, 0.25], ["Bi", "4d", 0.25, 0.25, 0.75], ["S", "8h", 0, 0.0108, 0.7534], ["S", "8i", 0.2514, 0.25, 0.5063]], "relaxed_in": "r²SCAN+rVV10", "starting_structure": "a calculated one from the Alexandria database"}, "ground_state": {"method": "r²SCAN+rVV10", "program": "our DFT code", "energy_above_hull_meV_per_atom": 46, "magnetic_order": "none"}, "run_times": {"this_property": ["Our DFT code, r²SCAN+rVV10 single point with Bader charges (16 atoms, 5×5×5 k-mesh): 7 s on 16 vCPUs (AMD EPYC)."]}}